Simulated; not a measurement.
{"formula": "Ba5SiBi2", "space_group": "Pnma", "property": "Bader charges", "method": {"name": "r²SCAN+rVV10, with Bader's analysis of the density", "program": "our DFT code", "known_error": "In our tests on over 100 crystals, our DFT code's and VASP's mean charges of an element differed by 0.01 e in the median, and by about 0.3 e at most, in perchlorates, where our DFT code's match a calculation with all the electrons."}, "notes": ["Sites are numbered by element in the order of the structure's list, and are given only where an element's atoms differ by 0.05 e or more.", "A Bader charge is not an oxidation state: in a salt it's usually smaller, and in an alloy it also counts how the atoms share the space.", "Our own script averages the atoms' charges, and gives any maximum of the density on a bond between two like atoms of a non-metal or metalloid to those atoms.", "The values leave out spin–orbit coupling.", "The remaining notes are on the crystal's structure and ground state.", "Without spin–orbit coupling, the gap in r²SCAN+rVV10 of a compound of Pb, Bi or Po can be far wider than the real one, as it is in PbTe and Bi₂Te₃.", "With spin–orbit coupling a gap in r²SCAN+rVV10 is usually too narrow, so it needn't be nearer the real one than the gap without."], "caution": "The crystal's structure or ground state is in some doubt; see the notes after the results.", "structure": {"cell": {"a": 14.158, "b": 10.517, "c": 8.969}, "sites": [["Ba", "4c", 0, 0.25, 0.0594], ["Ba", "4c", 0.2002, 0.25, 0.6472], ["Ba", "4c", 0.2846, 0.25, 0.1695], ["Ba", "8d", 0.074, 0.5264, 0.3195], ["Si", "4c", 0.0112, 0.25, 0.4405], ["Bi", "8d", 0.1684, 0.006, 0.9367]], "relaxed_in": "r²SCAN+rVV10", "starting_structure": "a guess, made by putting other elements into another crystal's structure, and relaxing or resizing it with learned potentials"}, "values": {"mean_charges_e": {"Ba": 1.16, "Si": -2.09, "Bi": -1.86}, "charges_of_unlike_sites_e": {"Ba1": 1.13, "Ba2": 1.19, "Ba3": 1.21, "Ba4": 1.14}, "mean_basin_volumes_Å3": {"Ba": 33.1, "Si": 49.0, "Bi": 59.7}}, "ground_state": {"method": "r²SCAN+rVV10", "program": "our DFT code", "energy_above_hull_meV_per_atom": 0, "magnetic_order": "none"}, "notes_on_the_results": {"notes": ["The remaining notes are on the crystal's structure and ground state.", "The ground state's band edges weren't searched for again with spin–orbit coupling, so its gap with that may be too wide."]}, "run_times": {"this_property": ["Our DFT code, r²SCAN+rVV10 single point with Bader charges (32 atoms, 36 k-points): 38 s on 16 vCPUs (AMD EPYC)."]}}